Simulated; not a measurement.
{"formula": "LiNi2TeO6", "space_group": "R3", "property": "altermagnetism and spin splitting", "method": {"name": "r²SCAN+U (U = 2.4 eV on Ni)", "program": "dft", "known_error": "Its classing of a given order agreed with a second analysis for all 137 antiferromagnets in our tests, so it is as sure as the calculated order and structure."}, "notes": ["The values leave out spin–orbit coupling.", "The remaining notes are on the crystal's structure and ground state.", "In our tests on oxides of divalent Mn or Ni, the gap in r²SCAN with a U was mostly too narrow, by up to 1.8 eV.", "r²SCAN+U can choose the wrong magnetic order, or give one to a crystal that really has none."], "structure": {"cell": {"a": 5.03, "c": 14.016}, "sites": [["Li", "3a", 0, 0, 0], ["Ni", "3a", 0, 0, 0.2078], ["Ni", "3a", 0, 0, 0.7207], ["Te", "3a", 0, 0, 0.5234], ["O", "9b", 0.0108, 0.3606, 0.7885], ["O", "9b", 0.0453, 0.6888, 0.278]], "relaxed_in": "r²SCAN+U (U = 2.4 eV on Ni)", "starting_structure": "a calculated one from the Alexandria database"}, "values": {"is_altermagnet": false, "largest_spin_moment_within_a_sphere_μB": 1.65}, "ground_state": {"method": "r²SCAN+U", "program": "dft", "energy_above_hull_meV_per_atom": 29, "magnetic_order": "antiferromagnetic"}, "notes_on_the_results": {"notes": ["In the calculated order, spins are opposed in 1/3 of the Ni1–Ni2 pairs at 3.62 Å and in 1/3 at 3.84 Å. An element's sites are numbered as they come in the structure. The real crystal's pattern can be another.", "It isn't an altermagnet, since a translation takes one spin's atoms to the other's, which makes the two spins' bands the same at every k-point.", "The remaining notes are on the crystal's structure and ground state.", "In its magnetic order, a distortion strains the crystal by up to 2.8% and shifts atoms by up to 0.07 Å, which is averaged out in the structure that is given. Before that averaging, Ni1 has 6 O at 1.89 to 2.11 Å; Ni2 has 6 O at 2.01 to 2.18 Å."]}}